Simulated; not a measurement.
{"reaction": "MoF3(OH)2 → MoF2(OH)2 + F", "what": "Loss of F from trifluorodihydroxomolybdenum as a radical, in the gas", "ligands": {"OH": "hydroxo"}, "about": "Each species is calculated as one uncharged molecule in vacuum, in its lowest form found, whatever its form in a real solid, liquid or vapour. Molecules are chosen to fill series, and some have never been made.", "series": ["Loss of F from MoFₙ(OH)₅₋ₙ as a radical, in the gas"], "method": {"program": "Our DFT code, in Gaussian basis sets, with all electrons and scalar relativity (X2C).", "structures": "Shapes, conformers and spins were searched with the learned potential OrbMol-v2. The lowest few of each spin were then relaxed in PBE0-D3(BJ), which also gave the harmonic vibrations. That used x2c-TZVPPall on C and H, and the energies' basis on other atoms.", "energies": "Single points on those structures, each with a search for lower electronic states, in x2c-TZVPPall (quadruple zeta from K on) with added diffuse functions, and with no counterpoise correction. Open shells are unrestricted, and so is a singlet where that lowers it. Each species has the spin that is lowest in ωB97M-V, which is the main method. ωB97M(2) is a double hybrid. Its second-order term can fail badly for a partly filled d shell, above all in the first row.", "CCSD(T)": "On restricted Hartree–Fock orbitals, in x2c-TZVPPall, plus MP2's change on going to x2c-QZVPPall with added diffuse functions. Hf to Hg instead have cc-pwCVTZ-PP and cc-pwCVQZ-PP, with core potentials. The valence is correlated, with any shells just under it, and the rest is frozen. It isn't extrapolated to a complete basis.", "ωB97M-V in PySCF": "A repeat in a second code, PySCF, on the same structures, in def2-TZVPPD, which has core potentials beyond Kr and otherwise no relativity.", "thermal_terms": "An ideal gas at 1 bar, of rigid rotors with PBE0-D3(BJ)'s unscaled harmonic vibrations. The entropy of modes under about 100 cm⁻¹ is damped by Grimme's formula. Only one conformer counts, so entropies and free energies of floppy molecules are rough. All the methods share these terms, and the spin–orbit shift.", "charges_and_bond_orders": "Intrinsic charges and spin populations come from our DFT code's own form of intrinsic atomic orbitals, and bond orders are Wiberg–Mayer indices in similar orbitals.", "spin_orbit_coupling": "Its shift is that of self-consistent two-component PBE0, in a triple-zeta basis with spin–orbit core potentials on heavy atoms. A light degenerate radical has its first-order lowering instead, and a free F, Cl or Br atom has its hydride's shift plus that lowering (an atom's from our DFT code's built-in PBE atom)."}, "check_against_measurements": "On 30 measured transition metals' bond enthalpies (nearly all to F, Cl or methyl, and none of them to Zr or Hf), ωB97M-V is off by a mean of 18 kJ/mol (4.8%), and passes the marks that were set beforehand. Its changes between like molecules are 23% off, and 47 of the 49 clear ones have the right sign. The other methods' mean errors are PBE0-D3(BJ) 3.7%, r²SCAN-D4 6.2%, ωB97M(2) 5.3%, CCSD(T) 3.8% on 25. CCSD(T)'s leaves out 1 case with a free Cu atom or opposed spins, withheld by a rule made after this check showed that such values can be far off.", "check_of_the_search": "Of 139 random reactions that were searched again, with 2.5 times the effort and other random starts, 0 of 263 species and 2 of 32 saddles came out over 4 kJ/mol lower. The largest fall in a barrier was 41 kJ/mol (13%). The reaction enthalpies moved by a mean of 0.1 kJ/mol (0.04%). That leaves out 1 whose repeat hadn't ended.", "products_less_reactants": {"enthalpy_at_298_K_kJ_per_mol": {"ωB97M-V": 422.7, "PBE0-D3(BJ)": 420.3, "r²SCAN-D4": 457.1, "ωB97M(2)": 433.7, "CCSD(T)": 424.3, "ωB97M-V in PySCF": 424.9}, "agreement": "The 6 values agree on its sign. They span 37 kJ/mol, or 9% of ωB97M-V's.", "its_parts_kJ_per_mol": {"ωB97M-V electronic energy": 429.6, "spin–orbit shift": -1.6, "PBE0-D3(BJ) zero-point energy": -10.1, "heating to 298 K": 4.8}, "PBE0-D3(BJ)_entropy_at_298_K_J_per_mol_K": 151, "ωB97M-V_Gibbs_energy_at_1_bar_kJ_per_mol": {"298 K": 378, "500 K": 347, "700 K": 317}, "D3(BJ)_dispersion's_part_of_PBE0's_value_kJ_per_mol": 2.8}, "the_broken_bond_in_PBE0-D3(BJ)": {"ligand": "F", "distances_Å": {"Mo–F": 1.901}, "bond_order": 0.65, "relaxed_force_constant_N_per_m": 345, "ligand's_intrinsic_charge_e": -0.55, "ligand's_Bader_charge_e": -0.68, "electronic_energy_to_part_the_unrelaxed_fragments_kJ_per_mol": 485, "their_relaxation_afterwards_kJ_per_mol": {"the rest": -58, "the ligand": 0}}, "ceilings_on_the_rate": {"method": "A rough ceiling, as no path was searched: the equilibrium constant, times the rate at which the two products would rejoin if every collision of hard spheres 5 Å across did so, and at most kT/h. A barrier to rejoining, a change of spin or the need to line up makes the real rate lower, perhaps by powers of ten. It's the forward rate alone, in the high-pressure limit, so a small molecule at a reactor's pressure can be far slower, and a surface far faster. The rates aren't checked against measurements, and an error of 10 kJ/mol changes one 8-fold at 300 °C. The methods share their entropies, whose error can be tenfold too, and isn't in the spread.", "200 °C": {"log10_of_the_rate_per_s": {"ωB97M-V": -28.8, "PBE0-D3(BJ)": -28.5, "r²SCAN-D4": -32.6, "ωB97M(2)": -30.0, "CCSD(T)": -29.0}, "spread_across_methods_in_powers_of_ten": 4.1, "in_ωB97M-V": {"set_by": "the products' parting", "ΔH_kJ_per_mol": 424, "log10_of_the_prefactor_of_exp(−ΔH/RT)_per_s": 18.0}}, "300 °C": {"log10_of_the_rate_per_s": {"ωB97M-V": -20.7, "PBE0-D3(BJ)": -20.5, "r²SCAN-D4": -23.8, "ωB97M(2)": -21.7, "CCSD(T)": -20.8}, "spread_across_methods_in_powers_of_ten": 3.4, "in_ωB97M-V": {"set_by": "the products' parting", "ΔH_kJ_per_mol": 424, "log10_of_the_prefactor_of_exp(−ΔH/RT)_per_s": 17.9}}, "400 °C": {"log10_of_the_rate_per_s": {"ωB97M-V": -15.0, "PBE0-D3(BJ)": -14.8, "r²SCAN-D4": -17.7, "ωB97M(2)": -15.9, "CCSD(T)": -15.1}, "spread_across_methods_in_powers_of_ten": 2.9, "in_ωB97M-V": {"set_by": "the products' parting", "ΔH_kJ_per_mol": 424, "log10_of_the_prefactor_of_exp(−ΔH/RT)_per_s": 17.9}}}, "species": [{"species": "MoF3(OH)2", "name": "trifluorodihydroxomolybdenum", "formula": "H2F3MoO2", "spin": "doublet", "⟨S²⟩_in_ωB97M-V": 0.753, "starts_relaxed": {"by the learned potential": 32, "by DFT, until clearly higher": 8}, "in_PBE0-D3(BJ)": {"bonds_to_the_centre": [{"ligand": "F", "count": 1, "distances_Å": {"Mo–F": 1.858}, "bond_order": 0.77, "relaxed_force_constant_N_per_m": 429, "ligand's_intrinsic_charge_e": -0.47}, {"ligand": "F", "count": 1, "distances_Å": {"Mo–F": 1.901}, "bond_order": 0.65, "relaxed_force_constant_N_per_m": 345, "ligand's_intrinsic_charge_e": -0.55}, {"ligand": "F", "count": 1, "distances_Å": {"Mo–F": 1.812}, "bond_order": 0.82, "relaxed_force_constant_N_per_m": 477, "ligand's_intrinsic_charge_e": -0.42}, {"ligand": "OH", "count": 2, "distances_Å": {"Mo–O": 1.848}, "bond_order": 1.02, "relaxed_force_constant_N_per_m": 427, "ligand's_intrinsic_charge_e": -0.29}], "angles_degrees": {"F–Mo–F": [93, 94, 173], "F–Mo–O": [86, 90, 91, 123], "O–Mo–O": [114]}, "centre's_charge_e": {"intrinsic": 2.02, "Bader": 2.78}, "centre's_intrinsic_spin_population": 0.89, "dipole_moment_D": 2.28, "highest_filled_level_eV": -7.45, "orbital_gap_eV": 3.36, "zero_point_energy_kJ_per_mol": 91.8, "entropy_at_298_K_J_per_mol_K": 371, "strongest_harmonic_infrared_bands_[cm⁻¹,km/mol]": [[674, 207], [730, 405], [760, 170], [850, 118], [3803, 248]], "atoms_Å": "Mo 0.000 0.000 0.000; F -0.351 1.294 -1.287; F 0.252 -1.470 1.179; F 0.834 1.157 1.117; O -1.802 -0.393 0.119; H -2.003 -1.098 0.747; O 0.912 -1.019 -1.244; H 1.251 -1.850 -0.887"}}, {"species": "MoF2(OH)2", "name": "difluorodihydroxomolybdenum", "formula": "H2F2MoO2", "spin": "triplet", "⟨S²⟩_in_ωB97M-V": 2.006, "spins_tried": ["singlet", "triplet"], "electronic_energies_of_other_low_spins_over_this_one_kJ_per_mol": {"broken-symmetry singlet (a mixture of spins, with ⟨S²⟩ = 1.00 in ωB97M-V)": {"ωB97M-V": 34.6, "PBE0-D3(BJ)": 35.9, "r²SCAN-D4": 37.5, "ωB97M(2)": 35.5}}, "starts_relaxed": {"by the learned potential": 66, "by DFT, until clearly higher": 14}, "in_PBE0-D3(BJ)": {"bonds_to_the_centre": [{"ligand": "F", "count": 1, "distances_Å": {"Mo–F": 1.856}, "bond_order": 0.75, "relaxed_force_constant_N_per_m": 408, "ligand's_intrinsic_charge_e": -0.51}, {"ligand": "F", "count": 1, "distances_Å": {"Mo–F": 1.889}, "bond_order": 0.75, "relaxed_force_constant_N_per_m": 387, "ligand's_intrinsic_charge_e": -0.53}, {"ligand": "OH", "count": 2, "distances_Å": {"Mo–O": 1.87}, "bond_order": 0.98, "relaxed_force_constant_N_per_m": 410, "ligand's_intrinsic_charge_e": -0.36}], "angles_degrees": {"F–Mo–F": [112], "F–Mo–O": [93, 118], "O–Mo–O": [116]}, "centre's_charge_e": {"intrinsic": 1.76, "Bader": 2.36}, "centre's_intrinsic_spin_population": 1.81, "dipole_moment_D": 1.01, "highest_filled_level_eV": -6.71, "orbital_gap_eV": 4.62, "zero_point_energy_kJ_per_mol": 81.7, "entropy_at_298_K_J_per_mol_K": 363, "strongest_harmonic_infrared_bands_[cm⁻¹,km/mol]": [[487, 165], [675, 135], [724, 341], [796, 112], [3808, 179]], "atoms_Å": "Mo 0.000 0.000 0.000; F 1.424 -1.177 -0.180; F -0.618 0.639 -1.667; O 0.367 1.722 0.630; H 0.293 2.436 -0.014; O -1.669 -0.713 0.450; H -2.336 -0.710 -0.246"}}, {"species": "F", "name": "fluorine atom", "formula": "F", "smiles": "[F]", "spin": "doublet", "⟨S²⟩_in_ωB97M-V": 0.752}], "run_times": ["search over shapes, conformers and spins, with the learned potential OrbMol-v2, 2 runs (7 to 8 atoms): 45 to 79 s each on 4 vCPUs (AMD EPYC).", "PBE0-D3(BJ) relaxations and vibrations, in our DFT code, 3 runs (1 to 8 atoms): 4 to 1,980 s each on 4 vCPUs (AMD EPYC).", "single points in four functionals, with PBE0's charges and bond orders, in our DFT code, 4 runs (1 to 8 atoms): 3 to 154 s each on 4 vCPUs (AMD EPYC).", "PBE0 single points without and with spin–orbit coupling, in our DFT code, 3 runs (2 to 8 atoms): 3 to 49 s each on 4 vCPUs (AMD EPYC).", "CCSD(T) in a triple-zeta basis, and MP2 in a quadruple-zeta one, in our DFT code (8 atoms): 366 s on 16 vCPUs (AMD EPYC).", "CCSD(T) in a triple-zeta basis, and MP2 in a quadruple-zeta one, in our DFT code (7 atoms): 259 s on 8 vCPUs (AMD EPYC).", "CCSD(T) in a triple-zeta basis, and MP2 in a quadruple-zeta one, in our DFT code (1 atoms): 4 s on 4 vCPUs (AMD EPYC).", "PBE0-D3(BJ) single points of the two unrelaxed fragments, in our DFT code (7 atoms): 9 s on 4 vCPUs (AMD EPYC)."]}